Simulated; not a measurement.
{"formula": "C12H18Al2Cl6S2", "space_group": "C2/c", "property": "point defect", "of": {"defect": "H vacancy", "site": ["H", "8f", 0.0505, 0.5077, 0.216]}, "method": {"name": "r²SCAN+rVV10 supercell at one k-point, searched from several starting structures in PBEsol, corrected for its size, and set against HSE06's band edges", "program": "VASP 6.6.1, with our DFT code for the band edges and the permittivity, and pydefect 0.10.1 for the correction"}, "notes": ["The remaining notes are on the crystal's structure and ground state.", "In a crystal of molecules, the gap in r²SCAN+rVV10 was typically 35 to 45% narrower than by G₀W₀ in our tests."], "caution": "Some of these results are doubtful; see the notes after them.", "structure": {"cell": {"a": 18.17, "b": 10.844, "c": 13.141, "beta": 127.4}, "sites": [["Al", "8f", 0.1364, 0.1983, 0.2145], ["C", "8f", 0.0261, 0.1825, 0.7267], ["C", "8f", 0.0281, 0.4059, 0.7307], ["C", "8f", 0.0481, 0.0659, 0.6894], ["C", "8f", 0.0541, 0.2946, 0.7086], ["C", "8f", 0.1721, 0.5109, 0.0601], ["C", "8f", 0.2415, 0.0659, 0.8824], ["H", "8f", 0.0116, 0.0043, 0.8645], ["H", "8f", 0.0505, 0.5077, 0.216], ["H", "8f", 0.0711, 0.0855, 0.6313], ["H", "8f", 0.0952, 0.2941, 0.674], ["H", "8f", 0.1137, 0.4485, 0.0235], ["H", "8f", 0.1783, 0.4296, 0.6319], ["H", "8f", 0.1562, 0.5674, 0.9805], ["H", "8f", 0.2485, 0.1299, 0.9518], ["H", "8f", 0.224, 0.1174, 0.7992], ["S", "8f", 0.1393, 0.0273, 0.3265], ["Cl", "8f", 0.0052, 0.2511, 0.3969], ["Cl", "8f", 0.1742, 0.1346, 0.099], ["Cl", "8f", 0.2298, 0.329, 0.3543]], "relaxed_in": "r²SCAN+rVV10", "starting_structure": "a measured one from the Crystallography Open Database"}, "values": {"host_band_gap_eV": 5.2, "stable_charges": [1, 0, -1], "transition_levels": [{"charges": "+1/0", "above_valence_band_eV": 0.1, "below_conduction_band_eV": 5.1}, {"charges": "0/-1", "above_valence_band_eV": 4.36, "below_conduction_band_eV": 0.83}], "formation_energy_with_fermi_level_at_valence_band_top_eV": {"+1": 2.22, "0": 2.32, "-1": 6.68}, "formation_energy_with_fermi_level_in_mid_gap_eV": 2.32, "growth_for_these_energies": {"chemical_potentials_from_elements_at_0_K_eV": {"H": -0.32}, "in_equilibrium_with": ["the phases into which the crystal would decompose, in its place", "elemental C", "solid CH₄ from the Materials Project"]}, "unpaired_electrons": {"+1": 0, "0": 1, "-1": 0}, "capture_of_a_carrier": {"charge_before": -1, "captures": "hole", "zero_phonon_line_eV": 4.36, "relaxation_energy_eV": 0.65, "mean_phonon_energy_meV": 109, "huang_rhys_factor": null, "classical_barrier_to_nonradiative_capture_eV": 5.26, "emission_peak_if_radiative_eV": 3.71, "emission_width_at_300_K_eV": 0.64}}, "ground_state": {"method": "r²SCAN+rVV10", "program": "our DFT code", "energy_above_hull_meV_per_atom": 57, "magnetic_order": "none"}, "notes_on_the_results": {"notes": ["Charges from +3 to −1 were calculated, in a supercell of 80 atoms whose images lie 10.6 Å apart. There, at one mean-value k-point, away from Γ, VASP relaxed ten defect structures with PBEsol, and then, with r²SCAN+rVV10, the best at each charge that the defect held. A relaxation stops, often at its first step in the second functional, once it is predicted to gain under 4 meV more in the first or 8 meV in the second, and that gain is counted. One that runs out of steps may have up to 50 meV left. The size correction (after Kumagai and Oba) uses a static permittivity of 3.1 to 3.6 by axis. Of the nine sites that H has, only three were calculated.", "Aligned by the mean electrostatic potential, HSE06's valence-band top lies 0.38 eV below r²SCAN+rVV10's, and its conduction-band bottom 0.38 eV above r²SCAN+rVV10's, whose gap is 4.44 eV with the supercell's settings. Unless it is said below, a deep level stays put while those edges move, so its depth changes by that edge's shift.", "At a charge of +1, its nearest C (at first 1.08 Å away) moves about 0.3 Å outwards. At a charge of 0, with one unpaired electron and 70% of the atoms' spin on one C, its nearest C (at first 1.08 Å away) moves about 0.05 Å outwards. At a charge of −1, its nearest C (at first 1.08 Å away) moves by under 0.05 Å on average.", "By these energies the crystal can't form from Cl₂ and H₂ at 1000 K and 1 bar (−1.20 eV for Cl and −0.71 eV for H), so, of the growths that its competing phases allow, the one that needs the least of those gases is taken, whether or not it is the best. These energies put the crystal 57 meV per atom above its competing phases of other formulas, so it is taken as level with them, which narrows the chemical potentials' range or fixes them.", "At a charge of −1 the defect can capture a hole from the valence-band top, which frees 4.36 eV. The atoms then move, by 4.8 amu^½ Å in mass-weighted distance, and give 0.65 eV to phonons, so the emission peaks at 3.71 eV. Of that relaxation, 0.15 eV is the correction for the cell's size, mostly for the ions' polarisation beyond it. The motion and its forces are only those within the cell. By the forces that set off that motion, the phonons' mean energy is 109 meV, and so the Huang–Rhys factor is 6.0. That makes the band 0.63 eV wide at half its height in the cold, and 0.64 eV at 300 K. The two states' parabolas cross 5.3 eV up, which is the classical barrier to capture without light. Any error in HSE06's gap passes into these energies. Stiff modes rule the phonons' mean energy, and far softer ones the atoms' motion, so that Huang–Rhys factor can't be trusted. The hole is taken from its band's edge, though by this method it first traps itself in this crystal, by perhaps 0.25 eV, which would lower the zero-phonon line by as much. In our tests in GaN, this method's emission peaks were 0.15 to 0.9 eV too low.", "It didn't settle on every site, so a lower one may have been missed.", "No growth is in equilibrium with so unstable a crystal. Its own atoms' chemical potentials are on average 0.06 eV higher than those that are used, and one element's may be many times that, which would shift the formation energies, but not the levels.", "The level (+1/0) lies inside r²SCAN's own valence band, and would leave the gap if it moved with that edge to HSE06's. The level (+1/0) lies so near the valence-band top that the charge +1 may not be stable. By this method, the last hole at a charge of +1 is bound hardly more deeply, if at all, than one that traps itself in the perfect crystal, which gains perhaps 0.25 eV with its self-interaction avoided. So it may belong or pass to the host, and that charge may not be stable. By this method, the last electron at a charge of −1 is bound hardly more deeply, if at all, than one that traps itself in the perfect crystal, which gains 1.07 eV with its self-interaction avoided. So it may belong or pass to the host, and that charge may not be stable. HSE06 often makes so wide a gap too narrow, by a few tenths of an eV or, in the widest, by over 2 eV, so levels may lie further from one edge or both than is given, and one just inside the true gap may be missed. The edges' error also passes into the formation energies of charged states, and of those with a shallow or localised carrier.", "The remaining notes are on the crystal's structure and ground state.", "The crystal's relaxation moved far from the starting structure.", "Its volume ends 8% smaller than in the measured structure from which it began. The calculation leaves out thermal and zero-point expansion."], "on_the_method": {"known_error": "This sort of defect wasn't checked systematically, but donors' levels deeper than 0.1 eV were 0.4 eV from measured ones on average, and anion vacancies' 0.6 eV; formation energies were 0.5 eV off for Schottky and Frenkel pairs, nearly all in halides, and a like calculation of neutral oxygen vacancies was 0.8 eV off."}}, "run_times": {"this_property": ["Our DFT code, r²SCAN single point, 2 runs (80 atoms): 9 s (16 k-points) and 35 s (45 k-points) on 16 vCPUs.", "Our DFT code, r²SCAN single point with band energies, 4 runs (80 atoms): from 20 s (3×3×3 k-mesh, bands at 4 k-points) to 49 s (16 k-points, bands at 48 k-points) on 16 vCPUs (Intel Xeon), summing to 2.1 min.", "Our DFT code, HSE06 single point with band energies (80 atoms, 9 k-points, bands at 3 k-points): 4.8 min on 32 vCPUs (Intel Xeon).", "Our DFT code, r²SCAN DFPT Γ-point phonons, permittivity and Born charges with their ground state (80 atoms, 16 k-points, further k-points of its own for the field's response): 2.6 min on 16 vCPUs (AMD EPYC).", "pydefect, finite-size charge corrections, 11 runs: 2 to 3 s each on 4 vCPUs (AMD EPYC), summing to 26 s.", "Its runs, timed or not, include those on the perfect crystal, and any on an element, but not those behind its hull of competing phases."]}}